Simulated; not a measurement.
{"formula": "BaZn2GaSn", "space_group": "I4mm", "property": "Mössbauer parameters", "of": {"nucleus": "119Sn"}, "method": {"name": "r²SCAN", "program": "dft", "known_error": "In our tests its isomer shifts missed 27 measured ones by 0.12 mm/s on average, and its splittings were typically a quarter off, and too large for tin(II)."}, "notes": ["The parameters are for atoms at rest. Velocities are for the γ ray of 23.87 keV. The splitting has the sign of eQVzz, for the excited level's tabulated quadrupole moment Q of −132 mb (Stone, IAEA, INDC(NDS)-0833, 2021).", "The isomer shift is against CaSnO₃ or SnO₂, from the density at the nucleus by a straight line that is fitted to the measured shifts of 27 sites. How well it ranks similar crystals hasn't been tested.", "Spin–orbit coupling is left out, which can move the gradients at and beside Sn. In our tests it moved some heavy elements' by next to nothing, and Bi's in Bi₂Se₃ by over half."], "values": {"sites": {"Sn": {"isomer_shift_mm_per_s": 1.96, "quadrupole_splitting_mm_per_s": -0.39, "Vzz_1e21_V_per_m2": 4.76, "asymmetry": 0, "Vzz_axis": "along c (towards a neighbouring Ga)"}}}, "structure": {"cell": {"a": 4.603, "c": 11.23}, "sites": [["Ba", "2a", 0, 0, 0], ["Zn", "4b", 0, 0.5, 0.2341], ["Ga", "2a", 0, 0, 0.6216], ["Sn", "2a", 0, 0, 0.3714]], "relaxed_in": "r²SCAN", "starting_structure": "a calculated one from the Open Quantum Materials Database"}, "ground_state": {"method": "r²SCAN", "program": "dft", "energy_above_hull_meV_per_atom": 26, "magnetic_order": "none"}, "notes_on_the_results": {"notes": ["By Löwdin's projections, Sn's valence shell holds 1.47 s and 3.35 p electrons, of which the p orbital along the axis of Vzz holds 1.02 electrons, and the two across it 1.16 each on average. These counts move charge from anions to cations, so they compare only between sites with like neighbours, and to about 0.03 electron. In our tests an imbalance of under 0.2 electron followed the gradient poorly. In a few test crystals an s electron was worth about +3.6 mm/s of shift, and a p electron −0.4."]}, "run_times": {"this_property": ["r²SCAN single point with electric field gradients (5 atoms, 3,888 k-points): 17 s on 16 vCPUs (AMD EPYC).", "r²SCAN single point with electric field gradients (5 atoms, 1,600 k-points): 33 s on 4 vCPUs (AMD EPYC).", "r²SCAN single point (5 atoms, 864 k-points): 26 s on 4 vCPUs (AMD EPYC).", "Together these used 8.5 vCPU-minutes."]}}